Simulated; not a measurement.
{"formula": "ScPdBi", "space_group": "F-43m", "property": "Raman spectrum", "method": {"name": "harmonic modes at Γ, from force constants, Born charges and Raman tensors by perturbation theory in r²SCAN, with Placzek's formula for a powder's areas at 532 nm and 300 K, off resonance", "program": "The DFT code, with our own scripts for the modes, their symmetries and their areas", "known_error": "In our tests on 40 insulators, half of 110 measured Raman lines were met within 1.4%, and nine in ten within 7%."}, "notes": ["Strongest means of largest area. Widths aren't calculated, and a narrow line may stand taller.", "Only a few kinds of bond are examined in naming a mode's motion, so it may also stretch others.", "The vibrations are calculated without spin–orbit coupling, which can shift them with such heavy atoms.", "Stability away from Γ wasn't calculated.", "The remaining notes are on the crystal's structure and ground state.", "The ground state's two gaps alone don't show whether spin–orbit coupling has inverted the bands.", "Without spin–orbit coupling, the gap in r²SCAN of a compound of Pb, Bi or Po can be far wider than the real one, as it is in PbTe and Bi₂Te₃."], "caution": "Some of these results are doubtful; see the notes after them.", "values": {"lines_allowed_by_symmetry": 2, "strongest_line_cm-1": null, "strongest_line_percent_of_area": null, "strongest_line_efficiency_1e-9_per_cm_per_sr": null, "total_efficiency_1e-9_per_cm_per_sr": null, "lines": [{"frequency_cm-1": 148, "symmetry": "T2", "area_percent_of_strongest": null, "kinetic_energy_and_motion": "Pd 55%, Bi 40%; stretches Pd–Bi"}, {"frequency_cm-1": 193, "symmetry": "T2", "area_percent_of_strongest": null, "kinetic_energy_and_motion": "Sc 83%, Pd 15%"}], "optical_modes_by_where_symmetry_allows_them": {"Raman and infrared": "2T2"}, "mean_electronic_permittivity": 22.1}, "structure": {"cell": {"a": 6.469}, "sites": [["Sc", "4a", 0, 0, 0], ["Pd", "4c", 0.25, 0.25, 0.25], ["Bi", "4b", 0.5, 0.5, 0.5]], "relaxed_in": "r²SCAN", "starting_structure": "a calculated one from the Materials Project"}, "ground_state": {"method": "r²SCAN", "program": "dft", "energy_above_hull_meV_per_atom": 0, "magnetic_order": "none"}, "notes_on_the_results": {"notes": ["In r²SCAN the crystal has almost no gap, so any laser would be in resonance.", "In r²SCAN the least direct gap is only 0.54 eV, under our limit of 0.7 eV, below which a response of third order depends strongly on the gap, and may not be converged. So the lines' areas are unsettled, and nothing that rests on them counts as a value.", "By the unsettled areas, the line of largest area, at 148 cm⁻¹ and of symmetry T2, has an efficiency of 94821 × 10⁻⁹ per cm and steradian, and 100% of the area of all the transverse lines. Together, they have 94951 × 10⁻⁹ per cm and steradian.", "With a least direct gap of only 0.54 eV in r²SCAN, the Raman strengths are rough, and in our test a gap of 1.2 eV gave ZnO the wrong strongest line. They grow fast as a gap narrows, so any error in the gap shows in them, and a laser of 2.33 eV that is near the real gap, or above it, gives other strengths, by resonance.", "Polar modes are given at their transverse frequencies, with only the Raman area that is scattered within about 15 cm⁻¹ of those. Their longitudinal and oblique waves scatter at other frequencies, up to 205 cm⁻¹, and are left out of the lines, the total and the shares."]}, "run_times": {"this_property": ["r²SCAN DFPT Γ-point phonons, permittivity and Born charges with their ground state (3 atoms, 8×8×8 k-mesh, 11×11×11 k-mesh for the density and further k-points of its own for the field's response): 44 s on 4 vCPUs (AMD EPYC).", "r²SCAN DFPT Raman tensors and χ⁽²⁾ with their ground state (3 atoms, 5×5×5 k-mesh, 10×10×10 k-mesh for the density and further k-points of its own for the field's response): 69 s on 16 vCPUs (AMD EPYC).", "Together these used 21 vCPU-minutes."]}}